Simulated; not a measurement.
{"formula": "RbCuZrSe2S", "space_group": "Cmcm", "property": "band gap", "method": {"name": "HSE06, without phonons or spin–orbit coupling, but for the values that name the coupling", "program": "dft", "known_error": "In our tests on nine compounds of Cu with an early transition metal, HSE06 was usually too wide, by 0.3 eV on average, and in two such oxides of Ag it was within 0.25."}, "values": {"band_gap_eV": 1.19, "gap_type": "direct", "valence_top_at": "Γ", "conduction_bottom_at": "Γ", "least_direct_gap_eV": 1.19, "band_gap_with_spin_orbit_eV": 1.18}, "structure": {"cell": {"a": 3.869, "b": 15.095, "c": 9.983}, "sites": [["Rb", "4c", 0, 0.2635, 0.25], ["Cu", "4c", 0, 0.5325, 0.25], ["Zr", "4a", 0, 0, 0], ["Se", "8f", 0, 0.3783, 0.5502], ["S", "4c", 0, 0.9468, 0.25]], "relaxed_in": "r²SCAN", "starting_structure": "a calculated one from the Open Quantum Materials Database"}, "ground_state": {"method": "r²SCAN", "program": "dft", "energy_above_hull_meV_per_atom": 0, "band_gap_eV": 0.63, "magnetic_order": "none"}, "notes_on_the_results": {"notes": ["The gap with spin–orbit coupling is HSE06's, less the 0.01 eV that the coupling takes from the gap in r²SCAN on this structure."]}, "run_times": {"this_property": ["HSE06 single point with band energies (12 atoms, 81 k-points, bands at 5 k-points): 24 s on 16 vCPUs (AMD EPYC).", "r²SCAN+SOC single point with band energies (12 atoms, 81 k-points, with a search for the band edges over many further k-points): 31 s on 16 vCPUs (Intel Xeon).", "Together these used 15 vCPU-minutes.", "Of these, the runs added for a study of the band edges with spin–orbit coupling (methods run: r²SCAN+SOC) used 8.3 vCPU-minutes.", "A calculation may also rest on runs that weren't added for it."]}}